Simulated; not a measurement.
{"formula": "LaZr3F15", "space_group": "R3m", "property": "Pockels effect", "method": {"name": "r²SCAN perturbation theory for χ⁽²⁾, the Raman tensors, the Born charges and the vibrations at Γ, in a clamped cell at 0 K and at low optical frequency", "program": "The DFT code, with our own scripts for combining those by Veithen, Gonze and Ghosez's formula", "known_error": "The error of these figures isn't known, since our tests against measurement counted no such run."}, "notes": ["A direction in square brackets is a lattice vector's.", "The remaining notes are on the crystal's structure and ground state.", "The gap of a halide in r²SCAN is typically 25 to 35% too narrow, by our tests."], "values": {"largest_r_pm_per_V": null, "largest_n3r_pm_per_V": null, "largest_n3r_over_the_permittivity_along_the_field_pm_per_V": null}, "structure": {"cell": {"a": 12.407, "c": 6.213}, "sites": [["La", "3a", 0, 0, 0.0217], ["Zr", "9b", 0.1442, 0.8558, 0.5161], ["F", "9b", 0.0741, 0.9259, 0.3107], ["F", "9b", 0.0801, 0.9199, 0.755], ["F", "9b", 0.2189, 0.7811, 0.7028], ["F", "18c", 0.0802, 0.3746, 0.2954]], "relaxed_in": "r²SCAN", "starting_structure": "a calculated one from the Open Quantum Materials Database"}, "ground_state": {"method": "r²SCAN", "program": "dft", "energy_above_hull_meV_per_atom": 23, "magnetic_order": "none"}, "notes_on_the_results": {"notes": ["This run failed a check, so its figures are only in these notes, as calculated, and aren't given as values. A polar vibration, at 20 cm⁻¹, is too near zero to tell whether the crystal would distort, since for such a vibration a real frequency under 29 cm⁻¹ can't be told from an imaginary one. That vibration's kinetic energy is 93% F. The polar vibrations' springs are so weak, above all that of the one at 20 cm⁻¹, that an error of 0.06 eV/Å² in the force constants could change the result by more than a quarter.", "The electrons' response keeps r²SCAN's own gap, which is about 6.7 eV on its k-mesh, though a mesh can miss the band edges. The cell is clamped, as above its acoustic resonances, so the part that a piezoelectric strain adds is left out.", "r in pm/V, with its electrons' and its ions' parts in brackets, and x along a and z along c: r₅₁ = +2.65 (−0.12, +2.77), r₃₃ = +1.34 (+0.17, +1.16), r₁₃ = −1.16 (−0.12, −1.04), r₂₂ = +0.53 (+0.16, +0.37), and symmetry gives the rest.", "The largest coefficient for any polarisation of the light and direction of the field is 2.92 pm/V, for light polarised at θ = 48° from z and φ = −30° from x, and a field along [1 −1 0]. The clamped permittivity along that field is 17.6.", "Of that coefficient, taken as positive, the electrons give −0.03 pm/V and the ions +2.96. The ions' largest parts come from the vibrations at 20 cm⁻¹ (+2.25 pm/V, with its kinetic energy 93% on F) and 174 cm⁻¹ (+0.40 pm/V, with 87% on F). With the force constants stiffer by an assumed error of 0.06 eV/Å², the largest r would be about 1.38 pm/V. With them as much softer, it could change far more.", "The electrons' refractive index n at low frequency is 1.563 for light polarised across c and 1.564 along it. A field E changes the refractive index n by −n³rE/2.", "The product n³r reaches 11.2 pm/V, for about the same light and field as r.", "The ratio of n³r to the clamped permittivity along the field reaches 0.65 pm/V, for light polarised at θ = 57° from z and φ = −30° from x, and a field at θ = 53° from z and φ = 150° from x. There n is 1.563, the clamped permittivity is 14.7, and r is 2.49 pm/V, of which the electrons give +0.02 pm/V and the ions +2.47. The ions' largest part comes from the vibration at 20 cm⁻¹ (+1.67 pm/V, with its kinetic energy 93% on F). With the force constants stiffer by an assumed error of 0.06 eV/Å², the r in the largest n³r over the permittivity would be about 1.36 pm/V. With them as much softer, it could change far more."]}, "run_times": {"this_property": ["r²SCAN DFPT Raman tensors and χ⁽²⁾ with their ground state (19 atoms, 3×3×3 k-mesh, further k-points of its own for the field's response): 2.1 min on 16 vCPUs (Intel Xeon).", "r²SCAN DFPT Γ-point phonons, permittivity and Born charges with their ground state (19 atoms, 54 k-points, further k-points of its own for the field's response): 60 s on 16 vCPUs (Intel Xeon).", "Together these used 50 vCPU-minutes."]}}